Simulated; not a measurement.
{"material": "amorphous Al₅₂P₂₇B₂₁ oxide", "nominal_atomic_percent": {"Al": 18.77, "B": 7.58, "O": 63.9, "P": 9.75}, "how_its_cells_were_made": "The learned potential PET-MAD-S 1.6 cooled 6 melts of about 100 atoms (starting temperature 3700 to 4100 K) at 100 to 110 K/ps, with its pressure corrected to DFT's, to 45% of their starting temperature, and then to 300 K in a few ps. VASP, in r²SCAN+rVV10 without spin, then relaxed each glass's atoms and volume at 0 K. Springs kept the hot anions from pairing. So fast a quench leaves more disorder than a real glass has, and the composition may really crystallise or unmix.", "cells": 6, "density": {"method": "The volume that VASP's r²SCAN+rVV10 gave after the learned potential's quench.", "known_error": "It was 4% from the measured density (root mean square) in 45 oxide glasses and dense films.", "g_per_cm3": 2.49}, "thermal_conductivity": {"method": "Calculated by the harmonic theory of Allen and Feldman, in r²SCAN+rVV10 without spin, by our plane-wave PAW DFT code. That relaxed each cell's atoms again at its volume, to 0.003 eV/Å, and found its force constants by perturbation theory, at 500 eV and Γ. They were interpolated to 4×4×4 wavevectors, with the long-ranged forces of the Born charges. A mode's diffusivity sums its couplings to the others by the heat flux, and we gave that sum's delta function a Gaussian's standard deviation of 1.6 meV, which is four spacings of the lower half of the modes. The modes have Bose–Einstein statistics, and the structure is frozen at every temperature. Anharmonicity, the long free paths of sound waves, any electrons' heat and a film's interfaces are left out.", "known_error": "It usually reads low, and it failed its check on films. For about 55 bulk oxide glasses at room temperature, it gave a median 0.8 of the measured value, and 0.65 to 1.1 for eight in ten. About a quarter of those were measured as diffusivities, which we multiplied by our own heat capacities. For 19 oxide and nitride films the median was 0.8 too, but that range was 0.5 to 1.6, and it predicted the changes between one laboratory's films no better than assuming none. In–Zn and In–Ga–Zn oxides read 0.45 to 0.75, and no oxide of Hf or Zr could be checked. Other temperatures are nearly unchecked, and the cold values can be much lower still, as Si₃N₄'s was at 100 K.", "numerical_tests": "In tests on three to fourteen oxide cells each, other k-points, a higher cutoff or HSE06 moved the value at 300 K by under 2%. Twice the atoms moved Al₂O₃'s by 2%, and SiO₂'s by −1 ± 8%. VASP's force constants, with our own sum, agreed within 3% in two cells.", "at_300_k_w_per_m_k": 0.827, "its_standard_error_over_the_cells": 0.02, "by_cell_at_300_k_w_per_m_k": {"1": 0.871, "2": 0.882, "3": 0.803, "4": 0.773, "5": 0.772, "6": 0.861}, "thermal_diffusivity_at_300_k_mm2_per_s": 0.429, "by_temperature_w_per_m_k": {"100 K": 0.4, "150 K": 0.561, "200 K": 0.678, "250 K": 0.763, "300 K": 0.827, "400 K": 0.914, "500 K": 0.968, "600 K": 1.0}}, "minimum_thermal_conductivity": {"method": "Cahill and Pohl's formula, for comparison, with the speeds of sound from Voigt's averages of VASP's r²SCAN+rVV10 elastic constants. For those a learned potential proposed how the ions follow a strain.", "known_error": "For about 75 oxides and nitrides, the value at 300 K was a median 1.0 times the measured one, and 0.7 to 1.6 for eight in ten. Such cells' Young's moduli average about a fifth under the measured ones, so the speeds are probably a tenth low.", "longitudinal_and_transverse_speeds_km_per_s": [6.08, 3.44], "at_300_k_w_per_m_k": 1.1, "at_high_temperature_w_per_m_k": 1.3}, "thermodynamics": {"method": "Our harmonic sums over the same r²SCAN+rVV10 modes of our DFT code, at constant volume.", "known_error": "They weren't checked against measurements. They leave out anharmonicity, expansion, the glass transition and the configurational entropy.", "heat_capacity_j_per_g_k": {"100 K": 0.269, "150 K": 0.425, "200 K": 0.562, "250 K": 0.678, "300 K": 0.774, "400 K": 0.919, "500 K": 1.02, "600 K": 1.09}, "vibrational_entropy_at_300_k_j_per_k_and_mole_of_atoms": 13.8, "zero_point_energy_mev_per_atom": 105.0}, "vibrations": {"method": "Our sums over the same harmonic r²SCAN+rVV10 modes and Allen–Feldman diffusivities of our DFT code, with the cells pooled. A participation ratio is 1 where all atoms share a mode's energy equally.", "known_error": "They weren't checked against measurements. In four cells of various glasses, VASP's wavenumbers agreed within about 5 cm⁻¹ (root mean square). So small a cell describes the lowest band poorly, and overstates a localised mode's participation ratio.", "columns": ["per cent of the modes", "their mean diffusivity in mm²/s", "per cent of the conductivity at 300 K", "their mean participation ratio at Γ", "per cent of the infrared intensity at Γ, by the Born charges of every cell"], "by_wavenumber_per_cm": {"0 to 100": [5.6, 0.808, 17.4, 0.42, 0.2], "100 to 200": [12.0, 0.601, 27.1, 0.46, 0.7], "200 to 300": [11.5, 0.484, 19.5, 0.45, 2.1], "300 to 400": [11.3, 0.4, 14.1, 0.41, 4.3], "400 to 500": [10.7, 0.294, 8.5, 0.4, 8.0], "500 to 600": [8.4, 0.276, 5.3, 0.37, 6.7], "600 to 700": [9.5, 0.246, 4.3, 0.33, 8.6], "700 to 800": [7.5, 0.181, 2.0, 0.24, 8.8], "800 to 900": [3.7, 0.11, 0.5, 0.13, 5.1], "900 to 1000": [2.7, 0.063, 0.2, 0.08, 6.6], "1000 to 1100": [4.7, 0.097, 0.3, 0.11, 11.0], "1100 to 1200": [5.9, 0.178, 0.5, 0.13, 17.6], "1200 to 1300": [3.7, 0.209, 0.3, 0.12, 9.1], "1300 to 1400": [0.6, 0.15, 0.0, 0.05, 2.0], "1400 to 1500": [1.0, 0.068, 0.0, 0.03, 3.7], "1500 to 1600": [1.1, 0.124, 0.0, 0.04, 5.2], "1600 to 1700": [0.1, 0.031, 0.0, 0.02, 0.4]}}, "dielectric_response": {"method": "Perturbation theory in r²SCAN+rVV10 by our DFT code, on a shifted 2×2×2 mesh, with the ions' part from the harmonic modes at Γ. One soft mode can dominate that part in a cell, so these are medians over every cell.", "known_error": "These weren't themselves checked against measurements. In 356 oxide cells both constants were a median 2% above those of a method in VASP, whose static constant erred by about 25% against measured oxides. That one was 1.6 to 1.8 times too high for five of nine films with much La or Zr, and only 0.4 to 0.6 of the four highest measured constants, those of Nb₂O₅, SrTa₂O₆, LaLuO₃ and a bismuth borate.", "electronic_dielectric_constant": 2.33, "static_dielectric_constant": 5.1, "mean_born_charges_e": {"Al": 2.77, "B": 2.16, "O": -1.6, "P": 3.49}}, "run_times": ["r²SCAN+rVV10 relaxation, perturbation theory with a field and Allen–Feldman sums in our DFT code, 6 runs (99 to 100 atoms): 267 to 428 s each on 16 vCPUs (AMD EPYC)."]}